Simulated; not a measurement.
{"fragment": "CH3C(CH2)CH3", "formula": "C4H8", "face": "RuAl(100)", "about": "Part of a network of reactions for the thermal atomic layer deposition of RuAl on itself. The slab was cut from the crystal at rev-vdW-DF2's lattice (a = 2.993 Å), and is 8.8 Å thick, with its lowest 57% of atoms held and Al outermost. In rev-vdW-DF2 it had the lowest surface energy of 8 endings of 5 low-index faces that aren't polar, each in its smallest cell, at chemical potentials midway between those of the film's equilibria with its two neighbouring solids. In rev-vdW-DF2's tests of this slab with Cl, CO and an adatom, a finer k-mesh than the energies' moved an energy of adsorption by up to 0.02 eV (0.9%), a wider cell (where the site was the same) by 0.02 eV (0.9%), and more held layers by 0.02 eV (1.2%), where the percentages are of those energies' mean size.", "method": "Plane-wave PAW DFT. rev-vdW-DF2 made the structures and vibrations, from starts that learned potentials proposed, and r²SCAN+rVV10, optB88-vdW and RPBE are single points on those structures. optB88-vdW is close kin to rev-vdW-DF2, so their agreement shows little, and RPBE has no dispersion, so it binds large fragments too weakly. A star marks what is adsorbed. Each fragment is alone in its cell on a clean face, where a film that grows is crowded and rough. Energies are electronic, with no zero-point energy unless they say so. The slab is Al48Ru36, with its lowest 48 atoms held, in a cell of 1.07 nm² by 27.5 Å, with a dipole correction. Its k-mesh is 2×2 shifted for structures and 3×3 for energies, which are extrapolated from a Gaussian smearing of 0.2 eV. Each energy had a search for lower electronic states. rev-vdW-DF2's also tested for a magnet, and the other methods have spin only where it found one. Free molecules and solids were relaxed in rev-vdW-DF2 too, in cells and meshes of their own, and each method has one cutoff for them and the slab. Atoms count as bonded within 1.22 times the sum of their covalent radii plus 0.1 Å, and hollows of different stacking aren't told apart. Wavenumbers are with the slab held still, so by the reduced mass the stretch of a bond to one of its atoms is too low, by up to about half where that atom is much the lighter.", "search": "The learned potential PET-MAD relaxed 112 starts, which were made by docking it at random sites. It then tried 64 changes to the lowest. Another learned potential relaxed 144 more starts. DFT relaxed 4 of the proposed structures.", "known_errors": ["Against 9 binding energies of H, O and small molecules on Ru, Rh and Ir, derived from measurements, the mean absolute error was 0.33 eV (29% of the mean size) in rev-vdW-DF2, 0.49 (43%) in r²SCAN+rVV10, 0.33 (29%) in optB88-vdW and 0.29 (25%) in RPBE. In rev-vdW-DF2, all of them were too strong. RPBE's error is mostly that of NH₃ and two alkanes, which it binds too weakly or not at all. In rev-vdW-DF2, 7 differences between them of over 0.2 eV (0.61 on average) were 25% off, and 100% had the right sign. So rev-vdW-DF2 missed our pass mark (0.2 eV and 25%, with differences under 50% off and 85% right in sign). Trends between faces are barely tested. No measured case had a halogen, a precursor or a large ligand, or was on Mo or a compound.", "A random 75 early fragments were searched again, about three times as hard and from another seed. In rev-vdW-DF2 that found a state over 0.1 eV lower (3% of a mean formation energy) in 6 of them, by at most 0.8 eV. The larger ones among them had had about 50 to 65 starts on PET-MAD, where later ones have 112."], "adsorption_energy_eV": {"reaction": "CH3C(CH2)CH3(g) → CH3C(CH2)CH3*", "rev-vdW-DF2": -0.82, "r²SCAN+rVV10": -0.66, "optB88-vdW": -0.92, "RPBE": -0.01, "range": "0.91 eV, 151% of their mean size (0.26 eV without RPBE)", "signs": "too near zero to tell"}, "formation_energy_eV": {"reaction": "4 CH4(g) → CH3C(CH2)CH3* + 4 H2(g)", "rev-vdW-DF2": 2.47, "r²SCAN+rVV10": 3.04, "optB88-vdW": 2.34, "RPBE": 3.66, "range": "1.32 eV, 46% of their mean size (0.70 eV without RPBE)", "signs": "agree"}, "desorption": {"about": "Whole, by detailed balance with an ideal gas, assuming that every collision sticks with no barrier, on 15 sites a nm². It may react sooner. The adsorbate's atoms vibrate harmonically on a rigid slab, with imaginary modes and those under 50 cm⁻¹ raised to that, which understates the entropy of what is loosely bound.", "°C": [200, 300, 400], "rev-vdW-DF2_zero_point_change_on_adsorbing_eV": -0.03, "free_energy_of_adsorption_at_10_Pa_eV": {"rev-vdW-DF2": [0.44, 0.71, 0.97], "r²SCAN+rVV10": [0.6, 0.87, 1.13], "optB88-vdW": [0.34, 0.6, 0.87]}, "log10_rate_constant_per_s": {"rev-vdW-DF2": [8.7, 10.2, 11.2], "r²SCAN+rVV10": [10.5, 11.6, 12.4], "optB88-vdW": [7.6, 9.3, 10.5], "range": [2.9, 2.3, 1.9]}, "unbound_at_this_structure_or_too_weakly_bound_for_a_rate_in": ["RPBE"]}, "in_rev-vdW-DF2": {"bonded": "C to 1 Al (×2)", "bonds_to_the_slab_Å": {"C1–Al(s)": [2.03], "C4–Al(s)": [2.06]}, "own_bonds_Å": {"C1–C4": 1.56, "C4–C5": 1.53, "C4–C9": 1.53}, "bader_charge_e": -1.47, "bader_charges_e": {"C1": -0.65, "C4": -0.52, "C5": 0.02, "C9": 0.02}, "work_function_eV": {"clean": 3.36, "with_it": 3.9}, "largest_move_of_a_slab_atom_Å": 0.29, "wavenumbers_cm-1": "47 74 130 210 216 279 286 359 361 414 547 566 765 908 911 968 993 1016 1090 1133 1178 1323 1342 1372 1399 1414 1426 1437 2823 2830 2868 2879 2882 2915 2941 2943", "poses_and_their_eV_above_it_on_the_structures_mesh": [["C to 1 Al (×2)", 0.0], ["no bond to the slab", 0.29]], "structure_Å": "C1 0.00 0.00 2.19; H2 -0.51 0.82 2.74; H3 0.95 -0.16 2.73; C4 -0.87 -1.30 2.23; C5 -0.13 -2.42 2.95; H6 -0.71 -3.36 2.99; H7 0.85 -2.65 2.47; H8 0.12 -2.14 4.00; C9 -2.19 -1.04 2.95; H10 -2.02 -0.71 3.99; H11 -2.84 -1.94 2.98; H12 -2.78 -0.23 2.46; Al(s) 0.37 0.57 0.28; Al(s) -1.22 -1.82 0.26"}, "run_times": ["a search for a fragment's poses with the learned potential PET-MAD (96 atoms): 457 s on 16 vCPUs (AMD EPYC).", "relaxations with a learned potential, and not DFT (96 atoms): 7 s on one shared H100.", "rev-vdW-DF2 relaxation of a slab, 5 runs (84 to 96 atoms): 28 to 288 s each on 16 vCPUs (AMD EPYC).", "rev-vdW-DF2 single point on a slab, with a search for lower electronic states, 3 runs (84 to 96 atoms): 16 to 337 s each on 16 vCPUs (AMD EPYC).", "r²SCAN+rVV10 single point on a slab, with a search for lower electronic states, 2 runs (84 to 96 atoms): 105 to 147 s each on 16 vCPUs (AMD EPYC).", "optB88-vdW single point on a slab, with a search for lower electronic states, 2 runs (84 to 96 atoms): 30 to 61 s each on 16 vCPUs (AMD EPYC).", "RPBE single point on a slab, with a search for lower electronic states, 2 runs (84 to 96 atoms): 25 to 57 s each on 16 vCPUs (AMD EPYC).", "rev-vdW-DF2 force constants of an adsorbate by finite differences in the DFT code, 2 runs (96 atoms): 628 to 732 s each on 16 vCPUs (AMD EPYC)."]}